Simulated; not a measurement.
{"formula": "Ba2Au5Ge2", "space_group": "P4/mmm", "property": "orbital make-up of the electronic states", "method": {"name": "r²SCAN, with Löwdin's projections of the states", "program": "our DFT code", "known_error": "In our tests on 61 crystals, our DFT code and VASP agreed within 0.05 eV on a centre and 1 point on a share nine times in ten, but another choice of orbitals often changes a share by 10 to 60% of itself, and typically moves a centre by 0.1 eV, or by 0.3 for an early metal's d and 0.7 for a metal's p."}, "notes": ["Our DFT code projects the states on free atoms' orbitals, made orthogonal by Löwdin's method, and our own script averages over energy, so counts and shares are approximate.", "A shell's centre is the mean energy of the middle 80% of its filled states, over all its element's atoms, and its marks are the means around their 10% and 90% points. Its count includes its share of the bonds, so a formally empty shell has one too.", "Energies are from the Fermi level, and states are counted down to −12 eV, or −17 for Ba 5p, Ge 4s and Ge 4p. A shell may have gaps between its marks, so its centre is a mean and needn't be a level. Weight in a distant band can pull a mark far out, and the centre too.", "Densities of states are of both spins, and are converged to about 5%, except beside narrow peaks and in dips. Those at the Fermi level are averaged over about 0.1 eV, so beside a steep edge they take in its tail.", "The rest of the states lies in shells that aren't named, such as most elements' outer s, or in no orbital, as between the atoms. Most metals' empty p shells aren't projected on, so their neighbours' counts and shares take in part of that weight.", "The empty d shell of Ba is projected on for the shares, and not for the counts.", "The d shell of Ba is wide enough to take in part of the neighbours' states, so its weight at the Fermi level can be too high.", "These states are calculated without spin–orbit coupling, which would split Au 5d and Ba 5p."], "values": {"filled_shells": {"Ba 5p": {"electrons_per_atom": 6.0, "centre_eV": -14.45, "lower_mark_eV": -14.7, "upper_mark_eV": -14.2}, "Au 5d": {"electrons_per_atom": 9.7, "centre_eV": -4.81, "lower_mark_eV": -5.9, "upper_mark_eV": -4.0}, "Ge 4s": {"electrons_per_atom": 1.6, "centre_eV": -9.41, "lower_mark_eV": -10.9, "upper_mark_eV": -3.2}, "Ge 4p": {"electrons_per_atom": 3.4, "centre_eV": -3.58, "lower_mark_eV": -6.6, "upper_mark_eV": -0.8}}, "states_at_the_fermi_level_per_eV_per_atom": 0.34, "mean_states_per_eV_per_atom_in_ranges_from_the_fermi_level": {"−1.5 to 0 eV": 0.25, "−0.3 to 0 eV": 0.26, "0 to 0.3 eV": 0.41, "0 to 1.5 eV": 0.53}, "shares_at_the_fermi_level_percent": {"Ba 5d": 31, "Ge 4p": 19, "Au 5d": 7, "Ge 4s": 5, "the rest": 38}, "states_at_the_fermi_level_per_eV_per_atom_of_its_element": {"Ba 5d": 0.49, "Au 5d": 0.045, "Ge 4s": 0.073, "Ge 4p": 0.29}}, "structure": {"cell": {"a": 4.978, "c": 9.941}, "sites": [["Ba", "1a", 0, 0, 0], ["Ba", "1b", 0, 0, 0.5], ["Au", "1c", 0.5, 0.5, 0], ["Au", "4i", 0, 0.5, 0.2711], ["Ge", "2h", 0.5, 0.5, 0.2526]], "relaxed_in": "r²SCAN", "starting_structure": "a calculated one from the Alexandria database"}, "ground_state": {"method": "r²SCAN", "program": "our DFT code", "energy_above_hull_meV_per_atom": 105, "magnetic_order": "none"}, "notes_on_the_results": {"notes": ["Within 1.5 eV of the Fermi level the density of states, per eV and atom and averaged over about 0.1 eV, is highest (0.79) at +0.95 eV. Within 1.5 eV of the Fermi level it is lowest (0.20) at −1.05 eV."]}, "run_times": {"this_property": ["Our DFT code, r²SCAN single point with density of states, 2 runs (9 atoms, 196 k-points, 1,183-point k-mesh for the density of states): 11 to 18 s each on 16 vCPUs.", "Of these, the runs added for the analysis of the shells (methods run: r²SCAN) used 4.8 vCPU-minutes.", "Of these, the runs added for the analysis of the Fermi level (methods run: r²SCAN) used 2.9 vCPU-minutes.", "A calculation may also rest on runs that weren't added for it."]}}